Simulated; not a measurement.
{"formula": "AgCu2F5", "space_group": "P2_1/m", "property": "magnetic ordering temperature, exchange couplings and magnons", "method": {"name": "r²SCAN+U (U = 3 eV on Cu) fit to collinear orders' energies, with a classical Monte Carlo", "program": "The DFT code and UppASD 6.0.2", "known_error": "Our tests had too few crystals with such spins to give its error."}, "notes": ["These values belong to the calculated collinear order, which may well not be the real one, and another order would have others.", "The couplings are from the energies of collinear orders, with the relaxed crystal held. 23 runs were made, in cells of up to 64 atoms. The k-meshes have 12 to 24 points.", "The Curie–Weiss temperature is much rougher than an ordering temperature, and can have the wrong sign where couplings compete.", "With the same couplings, quantum spins S would have mean-field and Curie–Weiss temperatures (S + 1)/S times as large as these classical ones.", "With a U the couplings and magnons may still be too strong. Classical spins order too low, which can hide that in the temperature.", "The remaining notes are on the crystal's structure and ground state.", "In our tests on five chlorides and bromides, the gap in r²SCAN with a U was up to 1.5 eV too narrow. We have tested no fluoride, whose gap may be several eV too narrow.", "r²SCAN+U can choose the wrong magnetic order, or give one to a crystal that really has none.", "Where Cu is beyond divalent, the gap and the moments can be false: r²SCAN with a U gave both to LaCuO₃, whose films are paramagnetic metals (Wang et al., arXiv:2504.07369, 2025).", "With a U, an order of the d orbitals can distort a crystal far more than it really does."], "structure": {"cell": {"a": 3.143, "b": 12.121, "c": 5.374, "beta": 101.91}, "sites": [["Ag", "2e", 0.1332, 0.25, 0.1098], ["Cu", "4f", 0.1515, 0.599, 0.3811], ["F", "2e", 0.794, 0.25, 0.4924], ["F", "4f", 0.1618, 0.0642, 0.3561], ["F", "4f", 0.4924, 0.6266, 0.1409]], "relaxed_in": "r²SCAN+U (U = 3 eV on Cu)", "starting_structure": "a calculated one from the Alexandria database"}, "values": {"neel_temperature_K": null}, "ground_state": {"method": "r²SCAN+U", "program": "dft", "energy_above_hull_meV_per_atom": 40, "magnetic_order": "antiferromagnetic"}, "notes_on_the_results": {"notes": ["Without a U, this fit gave KCuF₃ five times its measured temperature, so with spins on Cu none of the figures below is given as a value.", "They are fitted to E = −Σ J e·e over pairs of unit vectors, so a positive J favours parallel spins. There are 16 couplings, out to 6.5 Å, which take in those of longer bonds. Of the couplings, 9 are too small to tell from none, and taken as none. The fit misses the energies by 0.04 meV per spin, where those energies span 6.6 meV per spin. The spins are Cu 1.0 μB, by the orders' net moments.", "The chief couplings in meV, each with the first atom's number of such neighbours and how their spins lie: Cu–Cu −0.33 (1 at 2.97 Å, opposed), +0.08 (2 at 3.14 Å, parallel), −0.08 (1 at 3.32 Å, opposed), −5.81 (1 at 3.66 Å, opposed), −0.32 (1 at 5.57 Å, opposed), −0.14 (2 at 6.31 Å, parallel), −0.03 (2 at 6.48 Å, parallel).", "All of one atom's couplings add up to: Cu +6.38 meV. In such a sum each counts as positive where it favours this order. In the model, parallel spins lie 6.5 meV per spin above this order, with the structure held.", "In the model this order is stable against every small turn, so no spiral, canting or other order lies lower.", "In a classical Monte Carlo (UppASD) it orders at 2.7 K, against 25 K in mean field. The Curie–Weiss temperature is −26 K for these classical spins.", "Magnons, by UppASD's linear spin-wave theory without anisotropy: their band is 7.2 meV wide, and long waves travel at 2.7 km/s in the fastest direction and 0.76 in the slowest.", "The remaining notes are on the crystal's structure and ground state.", "The crystal's relaxation began in space group Cmcm with 16 atoms in the primitive cell, and didn't keep that symmetry."]}, "run_times": {"this_property": ["r²SCAN+U single point, 23 runs (spin-polarised): from 15 s (32 atoms, 24 k-points) to 56 s (64 atoms, 12 k-points) on 16 vCPUs, summing to 12 min.", "UppASD, classical Heisenberg Monte Carlo temperature scan with the model's ground state and spin waves (8 spins and 40 couplings per cell, supercells of some thousands of spins): 19 s on 16 vCPUs (AMD EPYC).", "Together these used 3.3 vCPU-hours."]}}